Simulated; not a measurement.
{"formula": "C7H5O2Cl", "space_group": "P2_1", "property": "spin–orbit splittings at the band edges", "method": {"name": "r²SCAN with spin–orbit coupling", "program": "dft", "known_error": "In our tests on 11 semiconductors with no atom heavier than tellurium, r²SCAN's split-off energies were typically 5% under the measured ones (in Carrier and Wei, arXiv:cond-mat/0403409), while its gaps are usually too narrow, and its spin splittings have had only one test against measurement (Sakano et al., arXiv:1205.3005)."}, "notes": ["The bands, and so the gap, were made self-consistent with spin–orbit coupling, with no atom moved.", "Coordinates of k are in the reciprocal axes of the conventional cell.", "The remaining notes are on the crystal's structure and ground state.", "In a crystal of molecules, the gap in r²SCAN+rVV10 was typically 35 to 45% narrower than by G₀W₀ in our tests."], "structure": {"cell": {"a": 3.701, "b": 5.534, "c": 15.068, "beta": 93.23}, "sites": [["C", "2a", 0.0106, 0, 0.2031], ["C", "2a", 0.0527, 0.0647, 0.2926], ["C", "2a", 0.1258, 0.153, 0.1382], ["C", "2a", 0.2173, 0.2881, 0.316], ["C", "2a", 0.2603, 0.3635, 0.4079], ["C", "2a", 0.2874, 0.3734, 0.1615], ["C", "2a", 0.3358, 0.4417, 0.2493], ["H", "2a", 0.0211, 0.4794, 0.5872], ["H", "2a", 0.117, 0.3298, 0.8151], ["H", "2a", 0.0892, 0.1021, 0.0689], ["H", "2a", 0.396, 0.5385, 0.421], ["H", "2a", 0.4631, 0.6116, 0.2687], ["O", "2a", 0.0662, 0.4107, 0.6473], ["O", "2a", 0.1518, 0.243, 0.4699], ["Cl", "2a", 0.4276, 0.5598, 0.077]], "relaxed_in": "r²SCAN+rVV10", "starting_structure": "a measured one from the Crystallography Open Database"}, "values": {"r²SCAN_gap_without_the_coupling_eV": 2.65, "r²SCAN_gap_with_the_coupling_eV": 2.65, "valence_top_at": "near k = (0.33, 0.43, 0.39)", "conduction_bottom_at": "near k = (0.5, 0.44, −0.44)", "valence_spin_splitting_meV": 1, "conduction_spin_splitting_meV": 0}, "ground_state": {"method": "r²SCAN+rVV10", "program": "dft", "energy_above_hull_meV_per_atom": 265, "magnetic_order": "none"}, "notes_on_the_results": {"notes": ["Without the coupling, neither edge is a threefold level that lies clear of the other bands, so no split-off energy is given.", "Spins at the valence edge: the band's two branches lie within 1 meV of each other. The edge is a valley away from the k-points at which time reversal makes them meet, so it has no linear coefficient.", "Spins at the conduction edge: the band's two branches lie within 1 meV of each other. The edge lies 0.067 Å⁻¹ from the zone-boundary point k = (0.5, 0.5, −0.5), where time reversal makes them meet, and 1.7 meV lower than the band there. That is more than the splitting, so the edge has been moved by something else, and no linear coefficient describes it.", "The remaining notes are on the crystal's structure and ground state.", "Its volume ends 7% smaller than in the measured structure from which it began. The calculation leaves out thermal and zero-point expansion."]}, "run_times": {"this_property": ["r²SCAN single point (30 atoms, 30 k-points): 16 s on 4 vCPUs (AMD EPYC).", "r²SCAN single point (30 atoms, 140 k-points): 14 s on 16 vCPUs (AMD EPYC).", "r²SCAN single point with band energies, 3 runs (30 atoms, 30 k-points): from 10 s (bands at 33 k-points) to 14 s (bands at 72 k-points) on 16 vCPUs (AMD EPYC), summing to 37 s.", "r²SCAN+SOC single point with band energies (30 atoms, 30 k-points, with a search for the band edges over many further k-points): 59 s on 16 vCPUs (AMD EPYC).", "Together these used 30 vCPU-minutes."]}}